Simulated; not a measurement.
{"step": "acac* + H2O2* → Hacac* + OOH*", "abbreviations": {"Hacac": "acetylacetone (enol), C5H8O2", "acac": "acetylacetonate, C5H7O2"}, "face": "Mo(110)", "about": "Part of a network of reactions for the thermal atomic layer deposition of Mo on itself. The slab was cut from the crystal at rev-vdW-DF2's lattice (a = 3.149 Å), and is 6.7 Å thick, with its lowest 50% of atoms held. In rev-vdW-DF2's tests of this slab with Cl, CO and an adatom, a finer k-mesh than the energies' moved an energy of adsorption by up to 0.03 eV (1.5%), a wider cell (where the site was the same) by 0.02 eV (0.8%), and more held layers by 0.02 eV (0.9%), where the percentages are of those energies' mean size. ", "method": "Plane-wave PAW DFT in our DFT code. rev-vdW-DF2 made the structures and vibrations, from starts that learned potentials proposed, and r²SCAN+rVV10, optB88-vdW and RPBE are single points on those structures. optB88-vdW is close kin to rev-vdW-DF2, so their agreement shows little, and RPBE has no dispersion, so it binds large fragments too weakly. A star marks what is adsorbed. Each fragment is alone in its cell on a clean face, where a film that grows is crowded and rough. Energies are electronic, with no zero-point energy unless they say so. The slab is Mo64, with its lowest 32 atoms held, in a cell of 1.12 nm² by 25 Å, with a dipole correction. Its k-mesh is 2×2 shifted for structures and 3×3 for energies, which are extrapolated from a Gaussian smearing of 0.2 eV. Each energy had a search for lower electronic states. rev-vdW-DF2's also tested for a magnet, and the other methods have spin only where it found one. Wavenumbers are with the slab held still, so by the reduced mass the stretch of a bond to one of its atoms is too low, by up to about half where that atom is much the lighter. Reactants and products are each at their lowest found, and apart, from runs that aren't among those timed here. Atoms count as bonded within 1.22 times the sum of their covalent radii plus 0.1 Å, and hollows of different stacking aren't told apart.", "search": "The learned potential PET-MAD began 36 scans and 80 guesses with the bonds half made, and refined the lowest, which it also tried at 24 other places. Another learned potential climbed from 32 copies of the lowest tops. DFT tried 4 of the lowest paths, and a lower one may exist. Moves between sites and conformers are taken to be faster than the step. One calculator jumped between all these structures, which is the likely cause of any warning on its trajectory's energy.", "known_errors": ["Against 15 barriers of small molecules on Ru, Rh, Ir and NiAl, derived from measurements (three are those of functionals that match molecular beams, one of them RPBE), the mean absolute error was 0.41 eV (46% of the mean size) in rev-vdW-DF2, 0.50 (55%) in r²SCAN+rVV10, 0.35 (39%) in optB88-vdW and 0.16 (18%) in RPBE. On average rev-vdW-DF2 put the 7 from the gas 0.56 eV (77%) too low, the 5 splittings on the surface 0.29 eV (31%) too low and the 3 recombinations 0.28 eV (22%) too high. In rev-vdW-DF2, 29 differences between them of over 0.2 eV (0.87 on average) were 58% off, and 86% had the right sign. So rev-vdW-DF2 missed our pass mark (0.2 eV and 25%, with differences under 50% off and 85% right in sign). RPBE met it. Trends between faces are barely tested. No measured case had a halogen, a precursor or a large ligand, or was on Mo or a silicide.", "A random 162 steps were searched again on PET-MAD alone, about three times as hard and from another seed. In rev-vdW-DF2 its top was over 0.1 eV lower (about 14% of a typical barrier) in 24, and that much higher in 11. Only 10 of the lower ones were converged saddles that lead to the products, and those were at most 0.5 eV lower.", "As a test of the program alone, VASP made r²SCAN+rVV10 single points on the same structures for 1099 steps of smaller fragments without spin. Its barriers differed from our DFT code's by a mean 0.004 eV (0.6% of their mean size), and by at most 0.03."], "outcome": "On the lowest proposed path DFT couldn't converge this step's saddle, so the barrier is only an estimate, which may be too high or too low. The top is no stationary point: DFT relaxed it with its reacting coordinates held where PET-MAD's path was highest, and with springs on any other bond within the adsorbate that was about to part. ", "in_rev-vdW-DF2": {"apart": {"acac*": "C to 1 Mo (×2); O to 2 Mo (×2); C to 2 Mo", "Hacac*": "H to 1 Mo (×2); C to 2 Mo (×2); O to 1 Mo (×2); C to 1 Mo (×2)"}, "at_the_top": {"bonds_to_the_slab_Å": {"C5–Mo(s)": [2.23], "O6–Mo(s)": [2.13, 2.21], "C7–Mo(s)": [2.44, 2.6], "C9–Mo(s)": [2.23], "O14–Mo(s)": [2.09, 2.15], "O15–Mo(s)": [2.21]}, "own_bonds_Å": {"C1–C5": 1.51, "C5–O6": 1.42, "C5–C7": 1.46, "C7–C9": 1.46, "C9–C10": 1.51, "C9–O14": 1.42, "O15–O17": 1.51}, "bader_charge_e": -1.83, "bader_charges_e": {"C1": 0.03, "C5": 0.27, "O6": -1.1, "C7": -0.22, "C9": 0.27, "C10": 0.04, "O14": -1.07, "O15": -0.69, "O17": -0.58}, "work_function_eV": {"clean": 4.84, "with_it": 4.3}, "d_band_centre_of_the_bonded_atoms_when_clean_eV": -0.21, "largest_move_of_a_slab_atom_Å": 0.15, "wavenumbers_cm-1": "64i 51 87 94 131 138 144 182 196 225 237 244 248 270 292 357 384 388 409 474 479 493 534 558 642 759 783 850 906 977 1000 1013 1041 1103 1110 1173 1210 1345 1348 1364 1370 1405 1414 1428 1429 2884 2906 2934 2977 3019 3021 3048 3336 3495", "structure_Å": "C1 0.00 0.00 3.12; H2 1.00 0.41 3.30; H3 0.11 -1.05 2.79; H4 -0.56 0.00 4.07; C5 -0.74 0.81 2.08; O6 -1.98 0.21 1.72; C7 -0.69 2.26 2.18; H8 0.17 2.60 2.76; C9 -1.76 3.26 2.10; C10 -1.91 4.22 3.26; H11 -0.94 4.67 3.51; H12 -2.61 5.03 3.00; H13 -2.30 3.69 4.15; O14 -3.00 2.77 1.64; O15 -4.81 -1.42 2.26; H16 -4.52 -2.29 2.61; O17 -4.24 -0.45 3.26; H18 -3.41 -0.17 2.79; Mo(s) 0.09 1.30 0.07; Mo(s) -1.81 -1.24 0.06; Mo(s) -2.87 1.27 0.09; Mo(s) -0.89 3.85 0.13; Mo(s) -3.76 3.88 0.05; Mo(s) -4.59 -1.29 0.06"}}, "notes": ["H2O2* has no energy, as it relaxed to 2 OH*.", "OOH* has no energy, as it relaxed to OH* + O*."], "run_times": ["a search for a fragment's poses with the learned potential PET-MAD (78 atoms): 372 s on 16 vCPUs (AMD EPYC).", "a search for a step's saddles with the learned potential PET-MAD (82 atoms): 3,113 s on 16 vCPUs (AMD EPYC).", "rev-vdW-DF2 search for a saddle and its ends in our DFT code, with the learned potential PET-MAD choosing the steps, 2 runs (82 atoms): 600 to 1,973 s each on 16 vCPUs (AMD EPYC).", "rev-vdW-DF2 relaxation of a slab in our DFT code (64 atoms): 29 s on 16 vCPUs (AMD EPYC).", "rev-vdW-DF2 single point on a slab in our DFT code, with a search for lower electronic states, 3 runs (64 to 82 atoms): 20 to 309 s each on 16 vCPUs (AMD EPYC).", "r²SCAN+rVV10 single point on a slab in our DFT code, with a search for lower electronic states, 2 runs (64 to 82 atoms): 166 to 390 s each on 16 vCPUs (AMD EPYC, Intel Xeon).", "optB88-vdW single point on a slab in our DFT code, with a search for lower electronic states, 2 runs (64 to 82 atoms): 41 to 89 s each on 16 vCPUs (AMD EPYC, Intel Xeon).", "RPBE single point on a slab in our DFT code, with a search for lower electronic states, 2 runs (64 to 82 atoms): 45 to 49 s each on 16 vCPUs (AMD EPYC).", "searches for saddles and their ends with a learned potential, and not DFT (82 atoms): 28 s on one shared H100.", "rev-vdW-DF2 force constants of an adsorbate by finite differences in our DFT code, 3 runs (82 atoms): 560 to 1,818 s each on 16 vCPUs (AMD EPYC, Intel Xeon)."]}